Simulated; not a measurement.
{"formula": "Cu2SiS3", "space_group": "Cc", "property": "lattice thermal conductivity", "of": {"temperature_K": 600}, "method": {"name": "the phonons' Boltzmann equation with three-phonon, four-phonon and isotope scattering, and wave-like tunnelling between branches, on forces from r²SCAN", "program": "The DFT code, phono3py 4.13 and FourPhonon 1.3, with our own scripts for the force constants", "known_error": "In our tests near 300 K, some in PBEsol, crystals that were too anharmonic for this method or had imaginary modes came out at 0.3 to 4 times the measured value."}, "notes": ["The crystal is taken as perfectly ordered, and any mixing of its elements on one kind of site, as in a solid solution, would usually lower the conductivity, and greatly if their masses differ widely.", "An element's sites are numbered in the order in which the structure lists them.", "Wavevectors q are in the reciprocal axes of the conventional cell.", "The remaining notes are on the crystal's structure and ground state.", "A crystal with this formula and space group has been made, but this one began from another, predicted structure, and needn't have the same arrangement of atoms.", "r²SCAN puts Cu's and Ag's filled d levels too high, so such a compound's gap is typically 0.6 to 1.1 eV too narrow, and can close."], "caution": "Some of these results are doubtful; see the notes after them.", "structure": {"cell": {"a": 6.308, "b": 11.103, "c": 6.289, "beta": 71.7}, "sites": [["Cu", "4a", -0.0003, 0.0874, -0.0027], ["Cu", "4a", 0, 0.2549, 0.5], ["Si", "4a", 0.0215, 0.4152, 0.9771], ["S", "4a", 0.3716, 0.4158, 0.8803], ["S", "4a", 0.3868, 0.0757, 0.8526], ["S", "4a", 0.3821, 0.2387, 0.3797]], "relaxed_in": "r²SCAN", "starting_structure": "a calculated one from the Open Quantum Materials Database"}, "values": {"conductivity_W_per_m_K": null}, "ground_state": {"method": "r²SCAN", "program": "dft", "energy_above_hull_meV_per_atom": 6, "magnetic_order": "none"}, "notes_on_the_results": {"notes": ["The conductivity isn't settled, since at 600 K the calculated widths of its phonons are on average 8.4% of their frequencies, and we trust this perturbation theory only up to 8%. The fitted force constants give no imaginary phonon.", "The solution itself came to 2.10 W/(m K), as a mean over directions. That and the figures below may be far off, and count as no values. In our tests, crystals that were too anharmonic mostly came out at 0.4 to 0.9 times their measured conductivities, but CuI at 4 times. The force constants were fitted to the forces in 142 randomly displaced supercells, with Born charges found by perturbation theory with r²SCAN.", "By direction, the solution came to 2.22 W/(m K) along a, 1.97 along b and 2.23 along c, and its principal values are 1.97, 2.00 and 2.35. The lowest lies along b.", "The heat capacity is 2.29 MJ/(m³ K). In displacements as large as classical thermal motion's, the cubic forces are 29% of the harmonic ones. The strongest bonds set that figure, which says little of a loosely held atom. Over all the modes, most of which carry little heat, the phonons' widths are on average 8.4% of their frequencies. Four-phonon collisions make 20% of the scattering of those that carry the heat.", "Half of the heat is carried by phonons below 38 cm⁻¹, and nine tenths below 64, in a spectrum that reaches 579 and whose widest gap runs from 427 to 475. Half is carried by free paths of over 53 nm, in modes that hold 0.20% of the heat capacity. Half is carried by phonons that are faster than 3.0 km/s, and half by those that live longer than 15 ps. These medians follow whichever modes still carry the heat, so more scattering can raise them.", "By frequency, 13% of the heat is carried below 20 cm⁻¹, and from there, in steps of 10 cm⁻¹, the shares are 21, 26, 15, 12, 6 and 2%, with 5% above 80. By branch, counted from the lowest at each wavevector, the first 6 carry 40, 36, 18, 0, 1 and 0%, and the other 30 together 4%.", "These are the 8 modes with the largest shares of the heat on this mesh of 810 wavevectors, each with its number of equivalent wavevectors, its frequency, speed and lifetime, and their joint share: branch 1 at q = (1/9, 1/5, 0), ×4, 25 cm⁻¹, 3.4 km/s, 37 ps, 3.4%; branch 2 at q = (1/9, 0, 0), ×2, 18 cm⁻¹, 3.0 km/s, 83 ps, 3.4%; branch 2 at q = (0, 1/5, 0), ×2, 22 cm⁻¹, 3.5 km/s, 56 ps, 3.2%; branch 1 at q = (1/9, 1/5, 1/9), ×4, 26 cm⁻¹, 2.8 km/s, 49 ps, 3.1%; branch 2 at q = (1/9, 0, 1/9), ×2, 26 cm⁻¹, 3.4 km/s, 55 ps, 3.0%; branch 1 at q = (0, 1/5, 1/9), ×4, 24 cm⁻¹, 3.2 km/s, 33 ps, 2.8%; branch 1 at q = (0, 1/5, 0), ×2, 15 cm⁻¹, 2.4 km/s, 98 ps, 2.8%; branch 2 at q = (0, 0, 1/9), ×2, 18 cm⁻¹, 3.0 km/s, 65 ps, 2.8%. The modes nearest Γ also stand for the longer waves that the mesh misses, so their shares, and those of the lowest frequencies, depend on the mesh. The four-phonon rates are sampled at random, so the lifetime and share of a mode that is scattered mostly that way can be far off.", "It would be 24% higher without four-phonon scattering, the same with one isotope of each element, and the same by relaxation times. Tunnelling between modes gives 11% of it, or 0.24 W/(m K), which is left out of the shares of the heat above. Our own correction for the longest sound waves, which phono3py's mesh samples poorly, gives 19% of the conductivity. In grains of 100 nm, whose walls scatter every phonon, it is 1.33 W/(m K), or 63% as much. That includes 0.24 W/(m K) of tunnelling, which was calculated again with the walls' scattering added to the modes' widths. Of the heat in those grains, tunnelling aside, half is carried below 46 cm⁻¹ and nine tenths below 72, and the lowest three branches carry 90%. With tunnelling, the conductivity within such a grain is 1.37 W/(m K) along a, 1.25 along b and 1.40 along c. Tunnelling isn't calculated again for the mean values without four-phonon scattering and with one isotope of each element, but is held at 0.24 W/(m K).", "By the fitted force constants, the lowest optical mode at Γ is 70 cm⁻¹, moving the atoms mostly along a, with 81% of its kinetic energy on Cu (42% on Cu2 and 39% on Cu1) and 17% on S; and the lowest mode of the waves that double the cell, at q = (0, 0, 1/2), is 56 cm⁻¹, with 68% of its kinetic energy on Cu (37% on Cu2 and 31% on Cu1) and 26% on S. A mode can be low because its atoms are heavy, so these shares needn't show which atom is held most loosely.", "At 600 K its phonons are strongly damped. Heat then also shifts their frequencies, which is left out, and can change the value by a third or more.", "A separate calculation of its harmonic spectrum, by frozen waves, found no imaginary mode at its own wavevectors.", "The remaining notes are on the crystal's structure and ground state.", "The crystal's relaxation moved far from the starting structure."]}, "run_times": {"this_property": ["Drawing of randomly displaced supercells: 2 s on 4 vCPUs (AMD EPYC).", "r²SCAN single point, 116 runs: from 7 s (48 atoms, 2×2×2 k-mesh) to 24 s (60 atoms, 18 k-points) on 16 vCPUs, summing to 24 min.", "r²SCAN single point, 30 runs (36 atoms): from 15 s (9 k-points) to 23 s (12 k-points) on 4 vCPUs (AMD EPYC), summing to 9.5 min.", "r²SCAN DFPT permittivity and Born charges with their ground state (12 atoms, 80 k-points, further k-points of its own for the field's response): 51 s on 16 vCPUs (AMD EPYC).", "phono3py and FourPhonon, phonon Boltzmann transport with three-phonon scattering and randomly sampled four-phonon processes, after a fit of force constants to given forces (12 atoms, 810 three-phonon q-points): 8.0 min on 16 vCPUs (AMD EPYC).", "Together these used 9.4 vCPU-hours."]}}